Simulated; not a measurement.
{"formula": "CuInCr4Se8", "space_group": "F-43m", "property": "magnetic ground state among collinear orders", "method": {"name": "r²SCAN", "program": "dft", "known_error": "On insulators without a U in our tests, it told rightly whether a magnet has a net moment or is an antiferromagnet in 124 of 135, missed measured ordered moments by 0.4 μB on average, and gave an order to 9 of 22 that really have none."}, "notes": ["The moments are spins alone, and a site's is that within a sphere whose radius is about 0.4 of its atom's shortest bond.", "A label such as Se1 counts that element's sites, in the structure's order."], "caution": "Some of these results are doubtful; see the notes after them.", "values": {"magnetic_order": "ferromagnetic", "kind_of_order_is_decided_in_this_method": true, "net_moment_μB_per_formula_unit": 12.0, "magnetisation_T": 0.46, "site_moments_μB": {"Cu": -0.09, "Cr": 2.94, "Se1": -0.07, "Se2": -0.11}, "list_of_orders": [{"order": "parallel spins", "energy_meV_per_magnetic_atom": 0}, {"order": "spins opposed in none of the Cr–Cr pairs at 3.63 Å, half at 3.89 Å and half at 6.51 Å", "energy_meV_per_magnetic_atom": 7.4}, {"order": "spins opposed in none of the Cr–Cr pairs at 3.63 Å, 2/3 at 3.89 Å and 2/3 at 6.51 Å", "energy_meV_per_magnetic_atom": 10.2}, {"order": "spins opposed in 2/3 of the Cr–Cr pairs at 3.63 Å, none at 3.89 Å and 2/3 at 6.51 Å", "energy_meV_per_magnetic_atom": 19.3}]}, "structure": {"cell": {"a": 10.636}, "sites": [["Cu", "4a", 0, 0, 0], ["In", "4c", 0.25, 0.25, 0.25], ["Cr", "16e", 0.6294, 0.6294, 0.6294], ["Se", "16e", 0.3892, 0.3892, 0.3892], ["Se", "16e", 0.8667, 0.8667, 0.8667]], "relaxed_in": "r²SCAN", "starting_structure": "a calculated one from the Materials Project"}, "ground_state": {"method": "r²SCAN", "program": "dft", "energy_above_hull_meV_per_atom": 0}, "notes_on_the_results": {"notes": ["By their coarse meshes of k-points, the list's energies can be several meV off.", "This is the lowest state found from seven collinear starts. The list's distances and energies, per Cr, are from rougher runs with fewer k-points, on the structure relaxed from parallel spins. With the full k-points, and relaxed only where that promised a gain, the best other state lies 7.5 meV per Cr higher. The list leaves out further states, from +37 up.", "Calculated moments can open a gap as narrow as this crystal's in one that is really a metal, as r²SCAN's do in TaSe₂, though a real gap may also be wider."]}}